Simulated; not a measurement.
{"formula": "Mg2TiTa2O8", "space_group": "C2/c", "property": "a calculation that gave no result", "of": {"calculation": "magnetocrystalline anisotropy", "settings": {"functional": "r2SCAN", "self-consistent": false}}, "method": {"name": "magnetocrystalline anisotropy, for the crystal as relaxed in r²SCAN+U (U = 1.4 eV on Ti)", "program": "dft"}, "notes": ["The remaining notes are on the crystal's structure and ground state.", "In our tests on oxides, the gap in r²SCAN with a U missed measured ones by 0.5 eV on average, and was about as often too wide as too narrow.", "r²SCAN+U can choose the wrong magnetic order, or give one to a crystal that really has none."], "structure": {"cell": {"a": 19.231, "b": 5.983, "c": 5.167, "beta": 90.61}, "sites": [["Mg", "8f", 0.2284, 0.1413, 0.253], ["Ti", "4e", 0, 0.1453, 0.25], ["Ta", "8f", 0.1182, 0.3348, 0.7513], ["O", "8f", 0.061, 0.129, 0.9006], ["O", "8f", 0.0737, 0.3925, 0.4155], ["O", "8f", 0.1878, 0.396, 0.0425], ["O", "8f", 0.192, 0.1458, 0.615]], "relaxed_in": "r²SCAN+U (U = 1.4 eV on Ti)", "starting_structure": "a calculated one from the Alexandria database"}, "ground_state": {"method": "r²SCAN+U", "program": "dft", "energy_above_hull_meV_per_atom": 56, "magnetic_order": "antiferromagnetic"}, "notes_on_the_results": {"notes": ["The anisotropy is not settled, since second variation couldn't be solved, and self-consistent runs alone aren't made for an order of so low a symmetry. The finest k-mesh has 60 points, with a smearing of 0.05 eV."]}, "run_times": {"this_calculation": ["r²SCAN single point with force-theorem magnetic anisotropy, stopped by an error (26 atoms, 60 k-points, spin-polarised): 96 s on 16 vCPUs (AMD EPYC).", "r²SCAN single point (26 atoms, 60 k-points, spin-polarised): 53 s on 16 vCPUs (AMD EPYC).", "pymatgen, Ewald sums of magnetic dipoles: 1 s on 4 vCPUs (AMD EPYC).", "Together these used 40 vCPU-minutes."]}}